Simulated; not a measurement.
{"formula": "ZrCu3Zn9", "space_group": "C2/m", "property": "optical response and colour of a metal", "method": {"name": "r²SCAN", "program": "dft", "known_error": "In our tests on 21 metals, its reflectance near 633 nm missed the measured one by 4 percentage points in the median, but by 19 to 28 in copper, TiN and AuAl₂, and in an earlier test by 38 in VN."}, "notes": ["The spectrum is that of independent particles, without local fields or spin–orbit coupling. The free electrons' damping isn't calculated, but taken as 0.1 eV. The transitions between bands are smeared by 0.1 eV, and their lifetimes, which would smooth peaks and dips, are left out.", "A reflectance is a flat surface's at normal incidence, and the colour is that of its mirror reflection in daylight. They and ε are means over polarisations. The film is free-standing and has that mean ε, and the sunlight is AM1.5G. The sphere is far smaller than the wavelength, and a value for a range is a mean over photon energy. The dip is the lowest clear local minimum from 390 to 750 nm, and its place is only rough.", "r²SCAN puts the filled d bands of Cu too high, so any transitions from them begin too low, in a true metal by some tenths of an eV.", "The lowest plasmon is taken as the first energy at which ε₁ rises through zero with an ε₂ under 2, or under 5 if that zero is sharp. The strongest peak of energy loss can lie far higher. Over 8 eV ε₁ often grazes zero, so the plasmon can be many eV wide, and another zero could have counted. Its energy hasn't been tested against measurement."], "values": {"unscreened_plasma_energy_of_free_electrons_eV": 5.03, "least_unscreened_plasma_energy_over_polarisations_eV": 4.53, "polarisation_of_plasmon_and_onset": "in the direction in which the crystal conducts best", "lowest_plasmon_eV": 13.2, "interband_onset_eV": null, "reflectance_percent": {"450 nm": 51, "550 nm": 53, "633 nm": 60, "650 nm": 61}, "permittivity_at_633_nm": {"ε1": -6.9, "ε2": 16}, "dip_in_reflectance": {"wavelength_nm": 430, "reflectance_percent": 51}, "interband_ε2": {"0.5 eV": 92, "0.75 eV": 62, "1 eV": 44, "1.25 eV": 32, "1.5 eV": 25, "2 eV": 15, "3 eV": 18, "5 eV": 7.0}, "plasmonic_quality_−ε1/ε2_at_633_nm": 0.44, "colour_CIELAB": {"L*": 78, "a*": 3, "b*": 2, "C*": 4}, "sunlight_absorbed_by_an_opaque_piece_percent": 35, "daylight_through_a_10_nm_film_percent": 29, "width_of_hyperbolic_range_eV": 0.0, "absorption_of_a_small_sphere_in_water_um2_per_um3": {"400 to 700 nm": 15, "700 to 1350 nm": 4.2}, "mean_interband_ε2_from_800_to_2500_nm": 48}, "structure": {"cell": {"a": 4.887, "b": 12.143, "c": 6.554, "beta": 111.79}, "sites": [["Zr", "2a", 0, 0, 0], ["Cu", "2d", 0, 0.5, 0.5], ["Cu", "4e", 0.25, 0.25, 0], ["Zn", "2c", 0, 0, 0.5], ["Zn", "8j", 0.103, 0.392, 0.2121], ["Zn", "8j", 0.177, 0.1754, 0.3433]], "relaxed_in": "r²SCAN", "starting_structure": "a guess, made by putting other elements into another crystal's structure, and relaxing or resizing it with learned potentials"}, "ground_state": {"method": "r²SCAN", "program": "dft", "energy_above_hull_meV_per_atom": 0, "magnetic_order": "none"}, "notes_on_the_results": {"notes": ["The free electrons' plasma energy is 5.03 eV (5.8 along a, 4.7 along b and 4.5 perpendicular to the ab plane). The plasmon is given for light polarised in the direction in which the crystal conducts best. That polarisation's ε₁ first rises through zero at 3.11 eV, but with an ε₂ of 12 that is too damped to count as a plasmon. The lowest zero that is sharp, or has little loss, is the plasmon at 13.20 eV.", "Up to 8 eV, the mean ε₂ of the transitions between bands has a local peak of 20 at 3.4 eV. For light polarised in the direction in which the crystal conducts best, the ε₂ of the transitions between bands is already over 1 at 0.3 eV, the lowest energy that is looked at, so no onset is given. A clear window, in which it stays under 1 just above the plasmon, is looked for only where the plasmon lies under 5 eV.", "At 633 nm, by axis, ε is −13 + 17i at 3° from a, −3.7 + 15i nearly perpendicular to the ab plane and −3.6 + 16i along b. Depending on the polarisation, the reflectance runs from 54 to 70%, a contrast of 15 points by the unrounded values.", "The absorption of a small sphere of it in water has no strong, clear peak between 0.5 and 5 eV, but rises to 62 μm² per μm³ by 5 eV. The sphere's plasmon needs ε₁ near −3.5 and a small ε₂.", "From 2.08 eV to 3.11 eV, ε₁ is negative for one polarisation and positive for another, and that is the widest of several such stretches. But to count as hyperbolic it has to be larger in size than ε₂ in both, and no such range is 0.05 eV wide. Within that stretch it comes nearest at 2.44 eV, where ε is −5.7 + 11i at 3° from a and 5.4 + 18i nearly perpendicular to the ab plane."]}, "run_times": {"this_property": ["r²SCAN single point with independent-particle optics (13 atoms, 375 k-points, 154 bands, k·p interpolation between the k-points): 79 s on 16 vCPUs (AMD EPYC)."]}}